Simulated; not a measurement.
{"formula": "CaMgCoF6", "space_group": "P-31c", "property": "refractive index and optical absorption", "method": {"name": "r²SCAN+U by independent particles, moved to HSE06's gap, without excitons, local fields, phonons or spin–orbit coupling", "program": "dft", "known_error": "We have no test on magnets, and in our tests on 54 other crystals with direct gaps over 1.2 eV, it missed the refractive index measured below the gap by 3% on average."}, "notes": ["In a magnet one shift for all transitions is crude, and those within an ion's own shell, which colour many such crystals, are missing.", "The onsets share the error of HSE06's gap. In our tests on 44 magnetic insulators of 3d metals, HSE06 missed the measured gap, mostly an edge of absorption, by 0.7 eV on average, and was usually too wide.", "The remaining notes are on the crystal's structure and ground state.", "In our tests on five chlorides and bromides, the gap in r²SCAN with a U was up to 1.5 eV too narrow. We have tested no fluoride, whose gap may be several eV too narrow.", "r²SCAN+U can choose the wrong magnetic order, or give one to a crystal that really has none."], "caution": "The crystal's structure or ground state is in some doubt; see the notes after the results.", "values": {"refractive_index_at_long_wavelengths": 1.44, "electronic_permittivity": 2.07, "refractive_index_at_589_nm": 1.45, "refractive_index_at_589_nm_by_polarisation": {"across c": 1.45, "along c": 1.44}, "birefringence_at_long_wavelengths": 0.015, "birefringence_at_589_nm": 0.016, "abbe_number": 92, "onset_of_direct_absorption_at_1_per_μm_eV": 7.78, "onset_above_band_gap_eV": 2.53, "onset_of_direct_absorption_at_10_per_μm_eV": 8.96, "direct_absorption_at_589_nm_per_μm": 0, "efficiency_of_an_ideal_solar_cell_0.5_μm_thick_by_direct_absorption_percent": 0.0}, "structure": {"cell": {"a": 5.242, "c": 9.667}, "sites": [["Ca", "2b", 0, 0, 0], ["Mg", "2c", "1/3", "2/3", 0.25], ["Co", "2d", "2/3", "1/3", 0.25], ["F", "12i", 0.0085, 0.3553, 0.1389]], "relaxed_in": "r²SCAN+U (U = 2.3 eV on Co)", "starting_structure": "a calculated one from the Alexandria database"}, "ground_state": {"method": "r²SCAN+U", "program": "dft", "energy_above_hull_meV_per_atom": 26, "magnetic_order": "ferromagnetic", "kind_of_order_is_decided_in_this_method": false}, "notes_on_the_results": {"notes": ["Every transition is moved up by 1.14 eV, which makes the least direct gap 5.26 eV, as in HSE06. That is also its band gap, to within 0.02 eV.", "The transition across r²SCAN+U's least direct gap, at M, is forbidden or nearly so: its Kane energy 2|p|²/m is under 0.01 eV. No transition at that point up to 3.0 eV higher has a mean Kane energy of 1 eV.", "Direct absorption that is under 1 per μm, but can still matter in a thick piece, begins at the least direct gap of 5.26 eV.", "The polarisations' onsets lie close together: their spread, from where one reaches 1 per μm to where all do, is 0.03 eV.", "Up to 12 eV, the mean ε₂, smoothed, has a peak of 1.4 at 10.0 eV.", "The remaining notes are on the crystal's structure and ground state.", "The magnetic order is undecided, since the lowest states are too close to rank with confidence."]}, "run_times": {"this_property": ["HSE06 single point (18 atoms, 32 k-points, spin-polarised): 26 s on 16 vCPUs (AMD EPYC).", "r²SCAN+U single point with independent-particle optics, 2 runs (18 atoms, 196 k-points, spin-polarised): 22 s (1 k-point for the optics, 51 empty bands) and 6.4 min (72 empty bands) on 16 vCPUs (AMD EPYC).", "Together these used 1.9 vCPU-hours."]}}